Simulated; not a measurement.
{"material": "Pnma Pt₃Ge₂(100) on P4₂/mnm TaO₂(100)", "family": "joints between two conductors", "design": {"substrate": "TaO2", "film": "Pt3Ge2", "fit": 1}, "method": "One abrupt interface between two stoichiometric slabs in vacuum, at 0 K, with the film strained to the substrate. Indices are on the axes of each space group's standard setting. Each crystal was relaxed beforehand in r²SCAN+rVV10 in VASP. The learned potential PET-MAD ranked its faces and endings, and with D3 chose the arrangement, and but for magnetic metals and some other magnets set the film's thinning and inner displacements and each slab's far face, which DFT holds as they are. r²SCAN+rVV10 in our DFT code (PAW, 480 eV, dipole correction) relaxed up to 6 Å on each side of the interface, and the same atoms of each slab alone, for up to three pairs of endings. The values are those of the pair with the highest work of separation less the cost of its two cuts, which is the potential's less what the bare slabs gain in DFT.", "check_against_measurements": {"summary": "The works were compared with published values for 30 pairs. The 6 pairs of solid elements, whose values rest on estimated surface energies, were 0.27 J/m² off (root mean square), but the 24 of a metal on a carbide, nitride or boride, mostly measured as liquid drops and then raised by 28% (the median by which the solid metals' calculated surface energies exceed their liquids' measured surface tensions), were 1.3 J/m² too high on average, and their differences hardly beat predicting none (1.15 against 1.26 J/m²). The work functions of 41 faces, nearly all of elements, were 0.31 eV off, and 0.11 eV too low on average. Works between other compounds, and the distance, are unchecked. About a fifth of the library was added after this comparison: most of its magnets, ordered alloys and semimetals, every crystal of over 24 atoms, and those with Pr, Nd or a noble gas.", "properties": {"work of separation": {"bar": "missed, with an error in a change of 1.18 J/m², against a bar of 0.45 and 1.44 for predicting no change", "least_change_taken_as_resolved": "1.45 J/m²"}, "contact potential": {"bar": "missed, with an error in a change of 0.41 eV, against a bar of 0.30 and 0.82 for predicting no change", "least_change_taken_as_resolved": "0.45 eV"}}}, "warnings": ["Only those faces of Pt₃Ge₂ that have small cells were tried, so it may have one of lower energy.", "Nothing tests how far the two crystals would react in time, or whether this interface could be grown. Other faces, endings or oxygen contents can give very different values."], "caution": "Some of these results are doubtful; see the notes after them.", "substrate": {"formula": "TaO2", "space_group": "P4_2/mnm", "lattice_lengths_A": [4.948, 4.948, 2.853], "face": "(100)", "cells_in_the_ending": 1, "outer_planes_before_relaxing": "O, Ta at 1.1 Å, O at 2.1 Å, O at 2.5 Å", "on_the_relaxed_bare_face": "each element's outermost atom lies at a depth of 0.0 Å for O and 1.3 Å for Ta", "bare_work_function_eV": 4.56}, "film": {"formula": "Pt3Ge2", "space_group": "Pnma", "lattice_lengths_A": [12.284, 7.568, 6.879], "face": "(100)", "cells_in_the_ending": 1, "outer_planes_before_relaxing": "Pt₄, Ge₄ at 1.1 Å, Pt₄ at 2.2 Å", "on_the_relaxed_bare_face": "each element's outermost atom lies at a depth of 0.0 Å for Pt and 0.5 Å for Ge", "note": "The lattice lengths are the unstrained crystal's, and the bare levels the strained film's.", "bare_work_function_eV": 5.17}, "fit": "2 cells of Pt₃Ge₂(100) on 7 of TaO₂(100), with [010] along [012], in 98.8 Å² and 185 atoms; the film is strained by −0.2% and −4.9% in the plane and +3.1% along its normal", "values": {"work_of_separation_J_per_m2": 1.64, "shortest_distance_across_A": 2.27, "contact_potential_eV": 0.61}, "standard_errors": {}, "definitions": {"work_of_separation_J_per_m2": "The energy to part the interface into two relaxed slabs, with the film still strained.", "shortest_distance_across_A": "The shortest distance between an atom of the substrate and one of the film.", "contact_potential_eV": "The film's work function less the substrate's, on the bare faces that join."}, "search": ["the learned potential PET-MAD, with D3's dispersion, relaxed 32 placings of 2 pairs of endings, and has a work of separation of 1.49 J/m² for this one", "TaO₂ ends, before relaxing and in one cell of its face, in O, Ta at 1.1 Å, O at 2.1 Å, O at 2.5 Å", "Pt₃Ge₂ ends, before relaxing and in one cell of its face, in Pt₄, Ge₄ at 1.1 Å, Pt₄ at 2.2 Å"], "other_endings": ["in the same DFT with Pt₃Ge₂ ending in Pt₂, Ge₄ at 0.4 Å, Pt₂ at 0.8 Å, Pt₄ at 2.4 Å, which ranks 0.60 J/m² behind: contact potential +0.61 eV and work of separation 1.06 J/m², with a bare work function of 5.17 eV for Pt₃Ge₂ and Pt–Ta nearest across (its joined cell's furthest atom, of Pt, moved 1.48 Å; less sure, for a rearranged joined cell and the start of a reaction or of mixing)"], "bonding": "shortest distance across 2.27 Å (Pt–O, the film's atom first); contacts within 1.17 times their covalent radii and 0.7 Å of both atoms' shortest: Pt–O 1.0 per nm² at 2.27 Å, Pt–Ta 11.1 per nm² at 2.47–3.21 Å, Ge–Ta 1.0 per nm² at 3.15 Å", "structure": {"cell_A": [[-5.707, 4.948, 0.0], [-8.56, -9.896, 0.0], [0.0, 0.0, 38.4]], "symbols": "O Ta O O Ta O O Ta O O Ta O O Ta O O Ta O O Ta O O Ta O O Ta O O Ta O O Ta O O Ta O O Ta O O Ta O O Ta O O Ta O O Ta O O Ta O O Ta O O Ta O O Ta O O Ta O O Ta O O Ta O O Ta O O Ta O O Ta O O Ta O O Ta O O Ta O O Ta O O Ta O O Ta O O Ta O O Ta O Pt Pt Ge Ge Ge Ge Pt Pt Pt Pt Pt Pt Ge Ge Ge Ge Pt Pt Pt Pt Pt Pt Ge Ge Ge Ge Pt Pt Pt Pt Pt Pt Ge Ge Ge Ge Pt Pt Pt Pt Pt Pt Ge Ge Ge Ge Pt Pt Pt Pt Pt Pt Ge Ge Ge Ge Pt Pt Pt Pt Pt Pt Ge Ge Ge Ge Pt Pt Pt Pt Pt Pt Ge Ge Ge Ge Pt Pt Pt Pt", "substrate_atoms": 105, "positions_from_the_learned_potential_A": [[-9.98, -4.56, 6.98], [-11.41, -5.0, 8.21], [-9.98, -1.33, 8.91], [-11.42, -3.67, 9.56], [-9.99, -2.49, 10.59], [-5.71, -6.28, 11.56], [-9.99, -3.85, 12.01], [-11.41, -4.95, 13.06], [-9.99, -1.18, 13.95], [-11.45, -3.56, 14.53], [-9.96, -2.45, 15.52], [-5.73, -6.56, 16.25], [-9.83, -3.88, 16.96], [-11.37, -4.84, 17.97], [-10.15, -0.82, 18.64], [-7.13, -4.56, 6.98], [-8.56, -5.0, 8.21], [-7.13, -1.33, 8.91], [-8.56, -3.67, 9.56], [-7.13, -2.49, 10.59], [-8.56, -1.33, 11.56], [-7.14, -3.85, 12.01], [-8.56, -4.95, 13.06], [-7.14, -1.16, 13.98], [-8.5, -3.55, 14.53], [-6.99, -2.44, 15.52], [-8.61, -1.39, 16.3], [-7.0, -3.59, 17.18], [-8.37, -4.82, 18.09], [-7.21, -1.14, 18.43], [-7.13, 0.39, 6.98], [-8.56, -0.05, 8.21], [-1.42, -1.33, 8.91], [-8.56, 1.28, 9.56], [-7.13, 2.45, 10.59], [-2.86, -1.33, 11.56], [-7.14, 1.1, 12.01], [-8.56, 0.0, 13.06], [-1.44, -1.17, 13.96], [-8.61, 1.38, 14.5], [-7.19, 2.49, 15.52], [-2.77, -1.3, 16.42], [-7.23, 1.03, 16.87], [-8.6, 0.14, 18.13], [-1.33, -0.78, 18.87], [-4.28, -4.56, 6.98], [-5.7, -5.0, 8.21], [-4.28, -1.33, 8.91], [-5.71, -3.67, 9.56], [-4.28, -2.49, 10.59], [-5.71, -1.33, 11.56], [-4.28, -3.85, 12.01], [-5.71, -4.95, 13.06], [-4.27, -1.14, 14.0], [-5.69, -3.62, 14.52], [-4.33, -2.44, 15.55], [-5.74, -1.12, 16.28], [-4.33, -3.67, 17.14], [-5.66, -4.21, 18.67], [-4.34, -1.21, 18.36], [-4.28, 0.39, 6.98], [-5.7, -0.05, 8.21], [-4.28, 3.62, 8.91], [-5.71, 1.28, 9.56], [-4.28, 2.45, 10.59], [-5.71, 3.62, 11.56], [-4.28, 1.1, 12.01], [-5.71, -0.0, 13.06], [-12.84, -6.09, 14.02], [-5.67, 1.43, 14.52], [-4.15, 2.48, 15.54], [-5.72, 3.36, 16.33], [-4.25, 1.11, 17.02], [-5.74, 0.05, 17.99], [-12.88, -5.8, 18.64], [-1.42, 0.39, 6.98], [-2.85, -0.05, 8.21], [-9.98, -6.28, 8.91], [-2.86, 1.28, 9.56], [-9.99, -7.44, 10.59], [-11.42, -6.28, 11.56], [-1.43, 1.1, 12.01], [-2.85, -0.0, 13.06], [-9.98, -6.08, 14.07], [-2.83, 1.33, 14.53], [-10.0, -7.4, 15.59], [-11.44, -6.16, 16.44], [-1.46, 1.23, 17.24], [-2.89, 0.0, 18.13], [-9.93, -5.77, 18.79], [-12.84, -4.56, 6.98], [-5.7, 4.9, 8.21], [-7.13, -6.28, 8.91], [-8.56, -8.61, 9.56], [-7.13, -7.44, 10.59], [-8.56, -6.28, 11.56], [-12.84, -3.85, 12.01], [0.0, 0.0, 13.06], [-7.15, -6.1, 14.0], [-8.65, -8.57, 14.51], [-7.31, -7.43, 15.51], [-8.52, -6.26, 16.55], [-12.98, -3.86, 16.96], [-8.51, -9.44, 18.44], [-6.81, -5.81, 18.49], [-12.12, -5.18, 31.42], [-5.37, 2.64, 31.41], [-5.36, 0.13, 31.18], [-7.85, 2.28, 31.19], [-2.87, 2.28, 31.07], [-0.37, 0.12, 31.06], [-8.95, -7.27, 30.76], [-2.84, -0.22, 30.73], [-13.06, -3.99, 29.09], [-10.82, -5.93, 29.09], [-6.67, 3.39, 29.07], [-4.43, 1.46, 29.06], [-9.1, -7.45, 28.16], [-2.69, -0.04, 28.1], [-4.46, 3.69, 27.83], [-6.61, 1.19, 27.78], [-0.51, 0.28, 26.8], [-2.69, 2.17, 26.79], [-2.68, -2.23, 26.77], [-4.85, -0.36, 26.77], [-12.93, -6.06, 25.28], [-6.73, 1.06, 25.24], [-4.25, 1.32, 24.91], [-6.84, 3.56, 24.87], [-10.39, -6.31, 24.72], [-7.8, -8.55, 24.71], [-1.73, 1.06, 24.36], [-3.65, -1.14, 24.28], [-5.67, 4.59, 22.79], [-3.42, 2.68, 22.91], [-7.67, 2.24, 22.7], [-5.49, 0.34, 22.83], [-1.76, 1.04, 21.75], [-3.72, -1.2, 21.66], [-12.01, -4.9, 21.54], [-5.45, 2.56, 21.5], [-8.15, -8.37, 20.64], [-10.42, -6.6, 20.77], [-6.78, 1.41, 19.85], [-3.82, 0.96, 20.38], [-7.84, -0.23, 31.42], [-9.65, -2.31, 31.41], [-9.64, -4.82, 31.18], [-12.13, -2.67, 31.19], [-7.15, -2.67, 31.07], [-4.65, -4.83, 31.06], [-4.67, -2.32, 30.76], [-7.12, -5.17, 30.73], [-8.78, 0.96, 29.09], [-6.54, -0.99, 29.09], [-10.95, -1.56, 29.07], [-8.71, -3.49, 29.06], [-4.82, -2.51, 28.16], [-6.97, -4.99, 28.1], [-8.74, -1.26, 27.83], [-10.89, -3.75, 27.78], [-4.79, -4.67, 26.8], [-6.97, -2.78, 26.79], [-6.96, -7.18, 26.77], [-9.13, -5.3, 26.77], [-8.64, -1.1, 25.28], [-11.01, -3.88, 25.24], [-8.51, -3.63, 24.91], [-11.11, -1.39, 24.87], [-6.12, -1.42, 24.73], [-3.48, -3.64, 24.68], [-5.91, -3.93, 24.26], [-7.94, -6.04, 24.28], [-9.9, -0.69, 22.6], [-7.7, -2.35, 22.92], [-11.98, -2.68, 22.77], [-9.76, -4.53, 22.75], [-5.76, -3.98, 21.74], [-8.09, -6.07, 21.68], [-7.68, -0.09, 21.64], [-9.92, -2.66, 21.1], [-3.7, -3.49, 20.39], [-5.95, -1.72, 20.77], [-11.62, -2.81, 19.38], [-7.84, -3.86, 20.48]], "relaxed_positions_A": [[-9.98, -4.56, 6.98], [-11.41, -5.0, 8.21], [-9.98, -1.33, 8.91], [-11.42, -3.67, 9.56], [-9.99, -2.49, 10.59], [-5.71, -6.28, 11.56], [-9.99, -3.85, 12.01], [-11.41, -4.95, 13.06], [-9.99, -1.16, 13.98], [-11.44, -3.57, 14.53], [-9.96, -2.46, 15.54], [-5.72, -6.54, 16.27], [-9.88, -3.89, 16.98], [-11.4, -4.91, 18.01], [-10.09, -0.78, 18.66], [-7.13, -4.56, 6.98], [-8.56, -5.0, 8.21], [-7.13, -1.33, 8.91], [-8.56, -3.67, 9.56], [-7.13, -2.49, 10.59], [-8.56, -1.33, 11.56], [-7.14, -3.85, 12.01], [-8.56, -4.95, 13.06], [-7.13, -1.14, 14.0], [-8.51, -3.55, 14.54], [-6.98, -2.43, 15.54], [-8.58, -1.44, 16.3], [-7.01, -3.63, 17.17], [-8.38, -4.85, 18.07], [-7.23, -1.1, 18.47], [-7.13, 0.39, 6.98], [-8.56, -0.05, 8.21], [-1.42, -1.33, 8.91], [-8.56, 1.28, 9.56], [-7.13, 2.45, 10.59], [-2.86, -1.33, 11.56], [-7.14, 1.1, 12.01], [-8.56, 0.0, 13.06], [-1.44, -1.16, 13.99], [-8.6, 1.35, 14.51], [-7.21, 2.48, 15.52], [-2.76, -1.28, 16.43], [-7.2, 1.05, 16.91], [-8.56, 0.24, 18.22], [-1.35, -0.7, 18.92], [-4.28, -4.56, 6.98], [-5.7, -5.0, 8.21], [-4.28, -1.33, 8.91], [-5.71, -3.67, 9.56], [-4.28, -2.49, 10.59], [-5.71, -1.33, 11.56], [-4.28, -3.85, 12.01], [-5.71, -4.95, 13.06], [-4.27, -1.12, 14.04], [-5.69, -3.6, 14.52], [-4.3, -2.46, 15.57], [-5.72, -1.16, 16.31], [-4.32, -3.69, 17.16], [-5.64, -4.25, 18.68], [-4.31, -1.25, 18.32], [-4.28, 0.39, 6.98], [-5.7, -0.05, 8.21], [-4.28, 3.62, 8.91], [-5.71, 1.28, 9.56], [-4.28, 2.45, 10.59], [-5.71, 3.62, 11.56], [-4.28, 1.1, 12.01], [-5.71, 0.0, 13.06], [-12.83, -6.1, 14.01], [-5.69, 1.42, 14.51], [-4.19, 2.47, 15.54], [-5.72, 3.37, 16.34], [-4.26, 1.09, 16.99], [-5.71, 0.06, 18.09], [-12.94, -5.84, 18.64], [-1.42, 0.39, 6.98], [-2.85, -0.05, 8.21], [-9.98, -6.28, 8.91], [-2.86, 1.28, 9.56], [-9.99, -7.44, 10.59], [-11.42, -6.28, 11.56], [-1.43, 1.1, 12.01], [-2.85, 0.0, 13.06], [-9.98, -6.05, 14.09], [-2.83, 1.35, 14.51], [-10.0, -7.42, 15.57], [-11.46, -6.18, 16.41], [-1.45, 1.25, 17.23], [-2.88, 0.0, 18.11], [-9.92, -5.85, 18.73], [-12.84, -4.56, 6.98], [-5.7, 4.9, 8.21], [-7.13, -6.28, 8.91], [-8.56, -8.61, 9.56], [-7.13, -7.44, 10.59], [-8.56, -6.28, 11.56], [-12.84, -3.85, 12.01], [0.0, 0.0, 13.06], [-7.16, -6.09, 14.02], [-8.64, -8.58, 14.52], [-7.28, -7.43, 15.51], [-8.51, -6.31, 16.56], [-12.94, -3.86, 16.96], [-8.5, -9.38, 18.45], [-6.81, -5.81, 18.53], [-12.17, -5.06, 31.46], [-5.41, 2.76, 31.44], [-5.41, 0.26, 31.21], [-7.9, 2.4, 31.22], [-2.91, 2.4, 31.1], [-0.41, 0.24, 31.1], [-8.99, -7.15, 30.8], [-2.89, -0.1, 30.76], [-13.11, -3.87, 29.13], [-10.87, -5.81, 29.12], [-6.72, 3.52, 29.1], [-4.47, 1.58, 29.1], [-9.15, -7.33, 28.19], [-2.73, 0.08, 28.13], [-4.51, 3.81, 27.86], [-6.66, 1.32, 27.81], [-0.56, 0.4, 26.83], [-2.73, 2.29, 26.82], [-2.73, -2.11, 26.8], [-4.9, -0.23, 26.8], [-12.97, -5.93, 25.3], [-6.79, 1.2, 25.26], [-4.3, 1.45, 24.96], [-6.89, 3.7, 24.91], [-10.46, -6.2, 24.74], [-7.83, -8.45, 24.62], [-1.78, 1.21, 24.42], [-3.67, -1.01, 24.34], [-5.81, 4.72, 22.76], [-3.5, 2.77, 22.91], [-7.69, 2.41, 22.68], [-5.5, 0.51, 22.88], [-1.93, 1.17, 21.7], [-3.77, -1.11, 21.71], [-12.06, -4.71, 21.54], [-5.47, 2.72, 21.49], [-8.29, -8.28, 20.65], [-10.42, -6.42, 20.87], [-6.85, 1.49, 19.9], [-4.07, 0.91, 20.3], [-7.89, -0.11, 31.46], [-9.69, -2.19, 31.44], [-9.69, -4.69, 31.21], [-12.18, -2.54, 31.22], [-7.19, -2.54, 31.1], [-4.69, -4.71, 31.1], [-4.71, -2.2, 30.8], [-7.17, -5.04, 30.76], [-8.83, 1.08, 29.13], [-6.59, -0.86, 29.12], [-11.0, -1.43, 29.1], [-8.75, -3.37, 29.1], [-4.87, -2.38, 28.19], [-7.01, -4.87, 28.13], [-8.79, -1.13, 27.86], [-10.94, -3.63, 27.81], [-4.84, -4.54, 26.83], [-7.01, -2.66, 26.82], [-7.01, -7.06, 26.8], [-9.18, -5.18, 26.8], [-8.67, -0.99, 25.29], [-11.09, -3.76, 25.28], [-8.59, -3.49, 24.96], [-11.17, -1.26, 24.93], [-6.17, -1.26, 24.73], [-3.54, -3.52, 24.66], [-6.02, -3.76, 24.34], [-7.97, -5.91, 24.37], [-9.99, -0.41, 22.76], [-7.84, -2.24, 22.88], [-12.03, -2.45, 22.71], [-9.83, -4.44, 22.85], [-5.9, -3.78, 21.78], [-8.13, -5.92, 21.73], [-7.75, 0.06, 21.78], [-9.89, -2.46, 21.3], [-3.78, -3.42, 20.46], [-6.01, -1.52, 20.87], [-11.6, -3.0, 19.6], [-7.94, -3.78, 20.42]], "largest_force_eV_per_A": 0.05}, "notes_on_the_results": {"warnings": ["The joined cell has rearranged, moving an atom of Pt in Pt₃Ge₂ by 2.7 Å, and another search could end elsewhere."]}, "run_times": ["structure search with the learned potential PET-MAD and D3 (185 atoms): 539 s on 16 vCPUs (AMD EPYC).", "r²SCAN+rVV10 relaxation of a slab in our DFT code, 5 runs (80 to 185 atoms): 110 to 1,815 s each on 16 vCPUs (Intel Xeon).", "r²SCAN+rVV10 single point of a slab in our DFT code, 2 runs (185 atoms): 340 to 352 s each on 60 vCPUs (Intel Xeon).", "r²SCAN+rVV10 single point of a slab in our DFT code, 3 runs (80 to 105 atoms): 137 to 239 s each on 16 vCPUs (Intel Xeon)."]}